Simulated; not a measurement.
{"formula": "HfRh", "space_group": "Pm-3m", "property": "sound speeds, the Debye temperature, and rough estimates of the thermal conductivity", "method": {"name": "Christoffel's equation for sound, starting from the crystal as relaxed in PBE", "program": "dft", "run_in": "PBE", "by_quantity": ["Debye temperature, longitudinal speed of sound, transverse speed of sound: PBE, from the elastic constants"], "in_general": "The elastic constants, from strained cells in the ground state's own method, give the speeds and the Debye temperature. Cahill's model gives the conductivity of a glass, and Slack's formula a rough one for the crystal, with no scattering calculated and the anharmonicity guessed from Poisson's ratio. In our test on 51 measured crystals, with r²SCAN's elastic constants, Slack's was typically off by a factor of 2.6, either way. The ground state's own program gives the stresses. Our own scripts fit the elastic constants to them, and apply the published formulas."}, "values": {"longitudinal_sound_speed_of_a_polycrystal_in_km/s": 3.97, "shear_sound_speed_of_a_polycrystal_in_km/s": 1.35, "Debye_mean_of_the_sound_speeds_in_km/s": 1.45, "highest_sound_speed_in_any_direction_in_km/s": 4.34, "lowest_sound_speed_in_any_direction_in_km/s": 0.69, "acoustic_impedance_of_a_polycrystal_in_MRayl": 52.8, "Debye_temperature_from_the_elastic_constants_in_K": 167, "least_lattice_thermal_conductivity_at_300_K_by_Cahill's_model_in_W/(m_K)": 0.52, "lattice_thermal_conductivity_at_300_K_by_Slack's_formula_in_W/(m_K)": null}, "structure": {"cell": {"a": 3.274}, "sites": [["Hf", "1a", 0, 0, 0], ["Rh", "1b", 0.5, 0.5, 0.5]], "relaxed_in": "PBE", "starting_structure": "a measured one from the Crystallography Open Database"}, "notes_on_the_results": {"notes": ["Sound, from the elastic constants by the DFT code's PBE: in a polycrystal 3.97 km/s lengthwise and 1.35 in shear, from a bulk modulus of 177 GPa, a shear modulus of 24.4 GPa and a density of 13.31 g/cm³. Its acoustic impedance is 52.8 MRayl.", "The three waves' speeds in km/s are 3.73, 2.03 and 2.03 along a. Over all directions they range from 0.69 to 4.34.", "Debye temperature: 167 K, from a mean speed of 1.45 km/s, which is over the single crystal's directions and weights the slowest waves most.", "Cahill's model gives 0.52 W/(m K) at 300 K for the conductivity that its lattice would have as a glass, which is roughly the least that it could have.", "In PBE it is a metal, whose electrons carry and scatter heat, so Slack's estimate is left out."]}, "run_times": {"this_calculation": ["PBE relaxation in a fixed cell for the elastic constants, 2 runs (2 atoms, 25×25×25 k-mesh, 1 step): 6 s each on 16 vCPUs (AMD EPYC)."]}}